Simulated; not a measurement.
{"formula": "Ba2CrH6", "space_group": "Fm-3m", "property": "plasma frequency and Fermi velocity", "method": {"name": "r²SCAN", "program": "The DFT code and BoltzTraP2 26.3.1", "known_error": "In our tests on 28 metals, its plasma frequencies missed the measured ones by 13% in the median and were mostly too high, most of all in the magnets Fe and FeSn, at 1.7 and 2.6 times the measured."}, "notes": ["BoltzTraP2 interpolated the bands from 72 irreducible k-points. The sums over the Fermi surface are at 300 K, without spin–orbit coupling. The plasma frequency is Drude's, unscreened. All electrons are taken to have one mean free path λ, which isn't calculated. Correlations that make electrons heavier are left out.", "These are the figures of the magnetic order that is given, and can change much with that order.", "The remaining notes are on the crystal's structure and ground state.", "r²SCAN can give a metal moments that are too large, or that the real one lacks, and can choose the wrong order.", "r²SCAN puts the magnetic metals Cr, Fe and Co too low in energy beside many of their compounds, so this crystal's energy above the hull may be too high."], "values": {"plasma_frequency_eV": 2.32, "rms_fermi_velocity_1e5_m_per_s": 3.15, "resistivity_times_mean_free_path_1e-16_ohm_m2": 30.6, "spin_polarisation_of_current_percent": -1}, "structure": {"cell": {"a": 8.064}, "sites": [["Ba", "8c", 0.25, 0.25, 0.25], ["Cr", "4a", 0, 0, 0], ["H", "24e", 0.2199, 0, 0]], "relaxed_in": "r²SCAN", "starting_structure": "a calculated one, made by putting other elements into a structure from the Materials Project or the Crystallography Open Database and relaxing it with the learned potential PET-OMat"}, "ground_state": {"method": "r²SCAN", "program": "dft", "energy_above_hull_meV_per_atom": 23, "magnetic_order": "ferromagnetic"}, "notes_on_the_results": {"notes": ["The mean plasma frequency is 1.63 eV for the majority spin and 1.65 eV for the minority spin, which add in squares. In these sums the two spins have 0.09 and 0.21 states per eV and atom, with root-mean-square velocities of 3.97 and 2.70 × 10⁵ m/s. With one relaxation time, the current's spin polarisation is 1%, in favour of the minority spin."]}, "run_times": {"this_property": ["r²SCAN single point with band energies (9 atoms, 9×9×9 k-mesh, bands at 29 k-points, spin-polarised): 17 s on 4 vCPUs (Intel Xeon).", "r²SCAN single point with band energies, 2 runs (9 atoms, 9×9×9 k-mesh, spin-polarised): 7 s (bands at 72 k-points) and 8 s (bands at 320 k-points) on 16 vCPUs.", "BoltzTraP2, band interpolation and Boltzmann transport, 2 runs (9 atoms, 6 bands): 6 s (29 irreducible k-points) and 6 s (72 irreducible k-points) on 4 vCPUs (Intel Xeon).", "Together these used 5.9 vCPU-minutes."]}}